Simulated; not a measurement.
{"formula": "ScMnGa", "space_group": "Imma", "property": "magnetocrystalline anisotropy and orbital moments", "method": {"name": "r²SCAN with spin–orbit coupling, in the projected form, by second variation, summed by tetrahedra, without the spins' canting", "program": "dft", "known_error": "On 20 ferromagnetic metals in our tests, given their measured structures and orders, it had the measured easy direction for 16 and the anisotropy constant within a factor of two for 10, but another order can reverse its sign. r²SCAN has no unique form for spins that can tilt. On 60 random magnets with small cells, in the DFT code but with smearing, older PAW data and coarser k-meshes, the spin–orbit part in its multicollinear form, which we trust less, differed from the projected form's by a median of 21%, and had the other sign for 6."}, "notes": ["The anisotropy is for 0 K, and includes the dipolar energy. We haven't tested the orbital moments against measurements.", "The remaining notes are on the crystal's structure and ground state.", "r²SCAN can give a metal moments that are too large, or that the real one lacks, and can choose the wrong order.", "r²SCAN's large moments on Mn made several metals' volumes over 5% too large in our tests."], "caution": "The crystal's structure or ground state is in some doubt; see the notes after the results.", "values": {"anisotropy_constant_MJ_per_m3": 0.048, "anisotropy_energy_meV_per_magnetic_atom": 0.016, "easy_axis": "c", "hard_axis": "a", "direction_is_clear_of_the_k_point_error": true, "orbital_moments_μB": {"spins along c": {"Mn": 0.009}, "spins along b": {"Mn": 0.008}}}, "structure": {"cell": {"a": 5.162, "b": 5.383, "c": 7.402}, "sites": [["Sc", "4e", 0, 0.25, 0.6227], ["Mn", "4c", 0.25, 0.25, 0.25], ["Ga", "4a", 0, 0, 0]], "relaxed_in": "r²SCAN", "starting_structure": "a calculated one from the Alexandria database"}, "ground_state": {"method": "r²SCAN", "program": "dft", "energy_above_hull_meV_per_atom": 35, "magnetic_order": "antiferromagnetic"}, "notes_on_the_results": {"notes": ["In the calculated order, spins are opposed in all of the Mn–Mn pairs at 2.58 Å. The real crystal's pattern can be another.", "Spin–orbit coupling is added to the collinear state by second variation. In r²SCAN the spin moments within atomic spheres are Mn ±3.51 μB.", "The easiest direction is c. Spins along b cost 0.0155 meV per magnetic atom more, and along a, the hardest, 0.1301. The barrier between the first two is K = 0.048 MJ/m³, to within about 0.007 from the k-points and how they are summed.", "In meV per magnetic atom, the energy along b less that along c is made of +0.0095 from spin–orbit coupling in second variation with smearing, +0.0024 from removing the smearing and +0.0036 from the dipolar fields between the atoms (without a sample's shape). Half the change in each element's spin–orbit energy is Sc +0.0106, Mn +0.0090, Ga −0.0098. That splits what two elements cause together equally between them, and would add up to the first part if second order were exact.", "Orbital moments are means over a site's atoms, projected on orthogonalised (Löwdin) atomic orbitals, in second variation, and positive where parallel to the atom's spin.", "The dipolar part is summed over the spin density of the run without spin–orbit coupling. It leaves out each atom's field on itself, taking an atom to be all the points that lie nearest to it. With touching spheres as the atoms, it would be +0.0045 meV per magnetic atom, in place of +0.0036.", "In its projected form, r²SCAN sees the spin density only along the direction that is being tested, so a tilt of the spins away from that direction has no exchange field. Symmetry lets the spins cant when they lie along some of these directions. The projected form leaves out the energy of that canting, which can exceed the whole anisotropy, and reverse its sign.", "The finest k-mesh has 2,744 points. The directions' energies are summed on it by tetrahedra, which have no smearing but converge more slowly with the k-mesh. The density, the spin and orbital moments and the elements' shares have a Gaussian smearing of 0.1 eV. The PAW data and the cutoff, of 528 eV, are the defaults of the DFT code.", "The remaining notes are on the crystal's structure and ground state.", "The crystal lies 35 meV per atom above another structure of this formula, one from our own calculations in space group P-62m."]}, "run_times": {"this_property": ["r²SCAN single point (6 atoms, 7×7×7 k-mesh, spin-polarised): 29 s on 4 vCPUs (Intel Xeon).", "NumPy and SciPy, dipolar sum over the spin density: 4 s on 4 vCPUs (Intel Xeon).", "r²SCAN single point with force-theorem magnetic anisotropy, continued from the converged state (6 atoms, 7×7×7 k-mesh, 14×14×14 k-mesh for the non-self-consistent bands, spin-polarised): 3.7 min on 4 vCPUs (Intel Xeon).", "Together these used 17 vCPU-minutes."]}}